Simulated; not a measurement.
{"series": "Core levels of the products of the adsorption of AlMe2(OiPr) on Si₀.₅Ge₀.₅(100)", "what_changes": "how the surface is ended", "about": "These values are gathered from the members' own records, and the series may have further members that aren't given here. A pair of members is compared in the methods that have both. The methods disagree on it if two put it in opposite orders, each by more than any stated margin, and it's otherwise too close to tell if one is within that margin. Signs are counted likewise. A percentage is null where the mean size is within the margin. Agreement between methods doesn't show that they're right.", "quantities": [{"quantity": "Al 2p3/2 binding energy from the clean face's vacuum level, in eV", "methods_and_checks": ["Plane-wave PAW DFT in VASP 6.6.1, as the difference of total energies with and without a core hole, corrected on a surface for the hole's periodic images. Each functional takes the same structure, which r²SCAN+rVV10 in our DFT code relaxed, mostly from a learned potential's proposal. Each element's binding energies are tied to one measured line, so the functionals' agreement on their size shows little, and it's their changes between members that test them. The runs have a frozen core, and on our test molecules r²SCAN's 2p shifts of Al, Si, P and S were on average 6 to 7% larger than all-electron PySCF's, by up to 0.6 eV, and some metals' were off by as large a share or more. A small shift whose initial- and final-state parts nearly cancel can be off by a larger one. A member with unlike atoms of an element gives the sort that its note names. Unless the quantity names an element, that atom can be of another element from one member to the next, as the one that binds comes first. Outside metals each face has its own zero, its vacuum level, so a change of binding energy between faces includes that of their potentials, and spectra wouldn't show it as it stands. Members can differ in their site and coverage, and their own records have the known errors."], "members": [{"member": "bare Si₀.₅Ge₀.₅(100), with buckled dimers (p(2×2))", "note": "2p3/2 of Al in C4H10AlO, bonded to O and C, and to Ge of the surface; its sort is unchecked against measurements", "r²SCAN": 79.12, "HSE06": 79.12, "PBEsol": 78.91}, {"member": "Si₀.₅Ge₀.₅(100)-(2×1), with one Cl on each dimer atom", "note": "2p3/2 of Al in C4H10AlO, bonded to O and C, and to Cl of the surface; its sort is unchecked against measurements", "r²SCAN": 79.65, "HSE06": 79.67, "PBEsol": 79.46}, {"member": "Si₀.₅Ge₀.₅(100)-(2×1), with one H on each dimer atom", "note": "2p3/2 of Al in C5H13AlO, bonded to O and 2 C, and to Ge of the surface; its sort is unchecked against measurements", "r²SCAN": 77.53, "HSE06": 77.44, "PBEsol": 77.45}, {"member": "Si₀.₅Ge₀.₅(100), with OH on each dimer's Si and H on its Ge, on alternate sides of the row", "note": "2p3/2 of Al in C5H13AlO, bonded to 2 C and O, and to O of the surface; its sort is unchecked against measurements", "r²SCAN": 77.65, "HSE06": 77.59, "PBEsol": 77.53}], "agreement": {"margin": 0.1, "all methods": {"on_each_member's_sign": {"agree": 4, "disagree": 0}, "on_each_pair's_order": {"agree": 5, "disagree": 0, "too_close_to_tell": 1}}, "HSE06 against r²SCAN": {"on_each_member's_sign": {"agree": 4, "disagree": 0}, "on_each_pair's_order": {"agree": 6, "disagree": 0}, "mean_difference": -0.0325, "mean_absolute_difference_as_percent_of_the_mean_size": 0.1, "mean_absolute_difference_in_changes_between_members_as_percent_of_their_mean_size": 5.0}, "PBEsol against r²SCAN": {"on_each_member's_sign": {"agree": 4, "disagree": 0}, "on_each_pair's_order": {"agree": 5, "disagree": 0, "too_close_to_tell": 1}, "mean_difference": -0.15, "mean_absolute_difference_as_percent_of_the_mean_size": 0.2, "mean_absolute_difference_in_changes_between_members_as_percent_of_their_mean_size": 5.9}}}, {"quantity": "shift from free AlMe2(OiPr)'s Al bonded to O and 2 C, in eV", "methods_and_checks": ["Plane-wave PAW DFT in VASP 6.6.1, as the difference of total energies with and without a core hole, corrected on a surface for the hole's periodic images. Each functional takes the same structure, which r²SCAN+rVV10 in our DFT code relaxed, mostly from a learned potential's proposal. Each element's binding energies are tied to one measured line, so the functionals' agreement on their size shows little, and it's their changes between members that test them. The runs have a frozen core, and on our test molecules r²SCAN's 2p shifts of Al, Si, P and S were on average 6 to 7% larger than all-electron PySCF's, by up to 0.6 eV, and some metals' were off by as large a share or more. A small shift whose initial- and final-state parts nearly cancel can be off by a larger one. A member with unlike atoms of an element gives the sort that its note names. Unless the quantity names an element, that atom can be of another element from one member to the next, as the one that binds comes first. Outside metals each face has its own zero, its vacuum level, so a change of binding energy between faces includes that of their potentials, and spectra wouldn't show it as it stands. Members can differ in their site and coverage, and their own records have the known errors."], "members": [{"member": "bare Si₀.₅Ge₀.₅(100), with buckled dimers (p(2×2))", "note": "2p3/2 of Al in C4H10AlO, bonded to O and C, and to Ge of the surface; counted from free AlMe2(OiPr)'s Al bonded to O and 2 C; its sort is unchecked against measurements", "r²SCAN": -0.31, "HSE06": -0.31, "PBEsol": -0.46}, {"member": "Si₀.₅Ge₀.₅(100)-(2×1), with one Cl on each dimer atom", "note": "2p3/2 of Al in C4H10AlO, bonded to O and C, and to Cl of the surface; counted from free AlMe2(OiPr)'s Al bonded to O and 2 C; its sort is unchecked against measurements", "r²SCAN": 0.21, "HSE06": 0.24, "PBEsol": 0.09}, {"member": "Si₀.₅Ge₀.₅(100)-(2×1), with one H on each dimer atom", "note": "2p3/2 of Al in C5H13AlO, bonded to O and 2 C, and to Ge of the surface; counted from free AlMe2(OiPr)'s Al bonded to O and 2 C; its sort is unchecked against measurements", "r²SCAN": -1.91, "HSE06": -1.99, "PBEsol": -1.93}, {"member": "Si₀.₅Ge₀.₅(100), with OH on each dimer's Si and H on its Ge, on alternate sides of the row", "note": "2p3/2 of Al in C5H13AlO, bonded to 2 C and O, and to O of the surface; counted from free AlMe2(OiPr)'s Al bonded to O and 2 C; its sort is unchecked against measurements", "r²SCAN": -1.79, "HSE06": -1.84, "PBEsol": -1.85}], "agreement": {"margin": 0.1, "all methods": {"on_each_member's_sign": {"agree": 3, "disagree": 0, "too_close_to_tell": 1}, "on_each_pair's_order": {"agree": 5, "disagree": 0, "too_close_to_tell": 1}}, "HSE06 against r²SCAN": {"on_each_member's_sign": {"agree": 4, "disagree": 0}, "on_each_pair's_order": {"agree": 6, "disagree": 0}, "mean_difference": -0.025, "mean_absolute_difference_as_percent_of_the_mean_size": 3.8, "mean_absolute_difference_in_changes_between_members_as_percent_of_their_mean_size": 4.8}, "PBEsol against r²SCAN": {"on_each_member's_sign": {"agree": 3, "disagree": 0, "too_close_to_tell": 1}, "on_each_pair's_order": {"agree": 5, "disagree": 0, "too_close_to_tell": 1}, "mean_difference": -0.0875, "mean_absolute_difference_as_percent_of_the_mean_size": 8.3, "mean_absolute_difference_in_changes_between_members_as_percent_of_their_mean_size": 5.7}}}, {"quantity": "O 1s binding energy from the clean face's vacuum level, in eV", "methods_and_checks": ["Plane-wave PAW DFT in VASP 6.6.1, as the difference of total energies with and without a core hole, corrected on a surface for the hole's periodic images. Each functional takes the same structure, which r²SCAN+rVV10 in our DFT code relaxed, mostly from a learned potential's proposal. Each element's binding energies are tied to one measured line, so the functionals' agreement on their size shows little, and it's their changes between members that test them. The runs have a frozen core, and on our test molecules r²SCAN's 2p shifts of Al, Si, P and S were on average 6 to 7% larger than all-electron PySCF's, by up to 0.6 eV, and some metals' were off by as large a share or more. A small shift whose initial- and final-state parts nearly cancel can be off by a larger one. A member with unlike atoms of an element gives the sort that its note names. Unless the quantity names an element, that atom can be of another element from one member to the next, as the one that binds comes first. Outside metals each face has its own zero, its vacuum level, so a change of binding energy between faces includes that of their potentials, and spectra wouldn't show it as it stands. Members can differ in their site and coverage, and their own records have the known errors."], "members": [{"member": "bare Si₀.₅Ge₀.₅(100), with buckled dimers (p(2×2))", "note": "1s of O in C4H10AlO, bonded to C and Al, and to Si of the surface; its sort is unchecked against measurements", "r²SCAN": 538.06, "HSE06": 538.0, "PBEsol": 538.02}, {"member": "Si₀.₅Ge₀.₅(100)-(2×1), with one Cl on each dimer atom", "note": "1s of O in C4H10AlO, bonded to C and Al; its sort is unchecked against measurements", "r²SCAN": 536.32, "HSE06": 536.29, "PBEsol": 536.4}, {"member": "Si₀.₅Ge₀.₅(100)-(2×1), with one H on each dimer atom", "note": "1s of O in C5H13AlO, bonded to C and Al, and to Si of the surface; its sort is unchecked against measurements", "r²SCAN": 537.69, "HSE06": 537.64, "PBEsol": 537.68}, {"member": "Si₀.₅Ge₀.₅(100), with OH on each dimer's Si and H on its Ge, on alternate sides of the row", "note": "1s of O in C5H13AlO, bonded to C and Al, and to Si of the surface; its sort is unchecked against measurements", "r²SCAN": 536.99, "HSE06": 536.96, "PBEsol": 536.99}], "agreement": {"margin": 0.1, "all methods": {"on_each_member's_sign": {"agree": 4, "disagree": 0}, "on_each_pair's_order": {"agree": 6, "disagree": 0}}, "HSE06 against r²SCAN": {"on_each_member's_sign": {"agree": 4, "disagree": 0}, "on_each_pair's_order": {"agree": 6, "disagree": 0}, "mean_difference": -0.0425, "mean_absolute_difference_as_percent_of_the_mean_size": 0.0, "mean_absolute_difference_in_changes_between_members_as_percent_of_their_mean_size": 1.9}, "PBEsol against r²SCAN": {"on_each_member's_sign": {"agree": 4, "disagree": 0}, "on_each_pair's_order": {"agree": 6, "disagree": 0}, "mean_difference": 0.0075, "mean_absolute_difference_as_percent_of_the_mean_size": 0.0, "mean_absolute_difference_in_changes_between_members_as_percent_of_their_mean_size": 6.2}}}, {"quantity": "shift from free AlMe2(OiPr)'s O bonded to C and Al, in eV", "methods_and_checks": ["Plane-wave PAW DFT in VASP 6.6.1, as the difference of total energies with and without a core hole, corrected on a surface for the hole's periodic images. Each functional takes the same structure, which r²SCAN+rVV10 in our DFT code relaxed, mostly from a learned potential's proposal. Each element's binding energies are tied to one measured line, so the functionals' agreement on their size shows little, and it's their changes between members that test them. The runs have a frozen core, and on our test molecules r²SCAN's 2p shifts of Al, Si, P and S were on average 6 to 7% larger than all-electron PySCF's, by up to 0.6 eV, and some metals' were off by as large a share or more. A small shift whose initial- and final-state parts nearly cancel can be off by a larger one. A member with unlike atoms of an element gives the sort that its note names. Unless the quantity names an element, that atom can be of another element from one member to the next, as the one that binds comes first. Outside metals each face has its own zero, its vacuum level, so a change of binding energy between faces includes that of their potentials, and spectra wouldn't show it as it stands. Members can differ in their site and coverage, and their own records have the known errors."], "members": [{"member": "bare Si₀.₅Ge₀.₅(100), with buckled dimers (p(2×2))", "note": "1s of O in C4H10AlO, bonded to C and Al, and to Si of the surface; counted from free AlMe2(OiPr)'s O bonded to C and Al; its sort is unchecked against measurements", "r²SCAN": 1.27, "HSE06": 1.25, "PBEsol": 1.1}, {"member": "Si₀.₅Ge₀.₅(100)-(2×1), with one Cl on each dimer atom", "note": "1s of O in C4H10AlO, bonded to C and Al; counted from free AlMe2(OiPr)'s O bonded to C and Al; its sort is unchecked against measurements", "r²SCAN": -0.47, "HSE06": -0.46, "PBEsol": -0.52}, {"member": "Si₀.₅Ge₀.₅(100)-(2×1), with one H on each dimer atom", "note": "1s of O in C5H13AlO, bonded to C and Al, and to Si of the surface; counted from free AlMe2(OiPr)'s O bonded to C and Al; its sort is unchecked against measurements", "r²SCAN": 0.89, "HSE06": 0.89, "PBEsol": 0.76}, {"member": "Si₀.₅Ge₀.₅(100), with OH on each dimer's Si and H on its Ge, on alternate sides of the row", "note": "1s of O in C5H13AlO, bonded to C and Al, and to Si of the surface; counted from free AlMe2(OiPr)'s O bonded to C and Al; its sort is unchecked against measurements", "r²SCAN": 0.19, "HSE06": 0.21}]}, {"quantity": "C 1s binding energy from the clean face's vacuum level, in eV", "methods_and_checks": ["Plane-wave PAW DFT in VASP 6.6.1, as the difference of total energies with and without a core hole, corrected on a surface for the hole's periodic images. Each functional takes the same structure, which r²SCAN+rVV10 in our DFT code relaxed, mostly from a learned potential's proposal. Each element's binding energies are tied to one measured line, so the functionals' agreement on their size shows little, and it's their changes between members that test them. The runs have a frozen core, and on our test molecules r²SCAN's 2p shifts of Al, Si, P and S were on average 6 to 7% larger than all-electron PySCF's, by up to 0.6 eV, and some metals' were off by as large a share or more. A small shift whose initial- and final-state parts nearly cancel can be off by a larger one. A member with unlike atoms of an element gives the sort that its note names. Unless the quantity names an element, that atom can be of another element from one member to the next, as the one that binds comes first. Outside metals each face has its own zero, its vacuum level, so a change of binding energy between faces includes that of their potentials, and spectra wouldn't show it as it stands. Members can differ in their site and coverage, and their own records have the known errors."], "members": [{"member": "bare Si₀.₅Ge₀.₅(100), with buckled dimers (p(2×2))", "note": "1s of C in CH3, bonded to 3 H, and to Si of the surface; its sort is unchecked against measurements", "r²SCAN": 288.95, "HSE06": 288.92, "PBEsol": 288.92}, {"member": "Si₀.₅Ge₀.₅(100)-(2×1), with one Cl on each dimer atom", "note": "1s of C in CH3, bonded to 3 H, and to Ge of the surface; its sort is unchecked against measurements", "r²SCAN": 289.51, "HSE06": 289.56, "PBEsol": 289.46}, {"member": "Si₀.₅Ge₀.₅(100)-(2×1), with one H on each dimer atom", "note": "1s of C in C5H13AlO, bonded to H, O and 2 C; its own record has a doubt; its sort is unchecked against measurements. Its energy was slow to settle, probably as electrons drifted into a level that the hole pulls down, so every functional's value may include some or all of that transfer.", "HSE06": 291.91, "PBEsol": 291.75}, {"member": "Si₀.₅Ge₀.₅(100), with OH on each dimer's Si and H on its Ge, on alternate sides of the row", "note": "1s of C in C5H13AlO, bonded to H, O and 2 C; its own record has a doubt; its sort is unchecked against measurements. Its energy was slow to settle, probably as electrons drifted into a level that the hole pulls down, so every functional's value may include some or all of that transfer.", "HSE06": 291.12, "PBEsol": 290.95}]}, {"quantity": "shift from free AlMe2(OiPr)'s C bonded to 3 H and Al, in eV", "methods_and_checks": ["Plane-wave PAW DFT in VASP 6.6.1, as the difference of total energies with and without a core hole, corrected on a surface for the hole's periodic images. Each functional takes the same structure, which r²SCAN+rVV10 in our DFT code relaxed, mostly from a learned potential's proposal. Each element's binding energies are tied to one measured line, so the functionals' agreement on their size shows little, and it's their changes between members that test them. The runs have a frozen core, and on our test molecules r²SCAN's 2p shifts of Al, Si, P and S were on average 6 to 7% larger than all-electron PySCF's, by up to 0.6 eV, and some metals' were off by as large a share or more. A small shift whose initial- and final-state parts nearly cancel can be off by a larger one. A member with unlike atoms of an element gives the sort that its note names. Unless the quantity names an element, that atom can be of another element from one member to the next, as the one that binds comes first. Outside metals each face has its own zero, its vacuum level, so a change of binding energy between faces includes that of their potentials, and spectra wouldn't show it as it stands. Members can differ in their site and coverage, and their own records have the known errors."], "members": [{"member": "bare Si₀.₅Ge₀.₅(100), with buckled dimers (p(2×2))", "note": "1s of C in CH3, bonded to 3 H, and to Si of the surface; counted from free AlMe2(OiPr)'s C bonded to 3 H and Al; its sort is unchecked against measurements", "r²SCAN": -0.63, "HSE06": -0.7, "PBEsol": -0.75}, {"member": "Si₀.₅Ge₀.₅(100)-(2×1), with one Cl on each dimer atom", "note": "1s of C in CH3, bonded to 3 H, and to Ge of the surface; counted from free AlMe2(OiPr)'s C bonded to 3 H and Al; its sort is unchecked against measurements", "HSE06": -0.05, "PBEsol": -0.21}, {"member": "Si₀.₅Ge₀.₅(100)-(2×1), with one H on each dimer atom", "note": "1s of C in C5H13AlO, bonded to 3 H and Al; counted from free AlMe2(OiPr)'s C bonded to 3 H and Al; its sort is unchecked against measurements", "r²SCAN": -1.61, "HSE06": -1.65, "PBEsol": -1.65}, {"member": "Si₀.₅Ge₀.₅(100), with OH on each dimer's Si and H on its Ge, on alternate sides of the row", "note": "1s of C in C5H13AlO, bonded to 3 H and Al; counted from free AlMe2(OiPr)'s C bonded to 3 H and Al; its sort is unchecked against measurements", "r²SCAN": -1.76, "HSE06": -1.77, "PBEsol": -1.77}]}, {"quantity": "shift from free AlMe2(OiPr)'s C bonded to H, O and 2 C, in eV", "methods_and_checks": ["Plane-wave PAW DFT in VASP 6.6.1, as the difference of total energies with and without a core hole, corrected on a surface for the hole's periodic images. Each functional takes the same structure, which r²SCAN+rVV10 in our DFT code relaxed, mostly from a learned potential's proposal. Each element's binding energies are tied to one measured line, so the functionals' agreement on their size shows little, and it's their changes between members that test them. The runs have a frozen core, and on our test molecules r²SCAN's 2p shifts of Al, Si, P and S were on average 6 to 7% larger than all-electron PySCF's, by up to 0.6 eV, and some metals' were off by as large a share or more. A small shift whose initial- and final-state parts nearly cancel can be off by a larger one. A member with unlike atoms of an element gives the sort that its note names. Unless the quantity names an element, that atom can be of another element from one member to the next, as the one that binds comes first. Outside metals each face has its own zero, its vacuum level, so a change of binding energy between faces includes that of their potentials, and spectra wouldn't show it as it stands. Members can differ in their site and coverage, and their own records have the known errors."], "members": [{"member": "bare Si₀.₅Ge₀.₅(100), with buckled dimers (p(2×2))", "note": "1s of C in C4H10AlO, bonded to H, O and 2 C; counted from free AlMe2(OiPr)'s C bonded to H, O and 2 C; its own record has a doubt; its sort is unchecked against measurements. Its energy was slow to settle, probably as electrons drifted into a level that the hole pulls down, so every functional's value may include some or all of that transfer.", "HSE06": 0.3, "PBEsol": 0.12}, {"member": "Si₀.₅Ge₀.₅(100)-(2×1), with one Cl on each dimer atom", "note": "1s of C in C4H10AlO, bonded to H, O and 2 C; counted from free AlMe2(OiPr)'s C bonded to H, O and 2 C; its sort is unchecked against measurements", "r²SCAN": -0.68, "HSE06": -0.67, "PBEsol": -0.72}, {"member": "Si₀.₅Ge₀.₅(100)-(2×1), with one H on each dimer atom", "note": "1s of C in C5H13AlO, bonded to H, O and 2 C; counted from free AlMe2(OiPr)'s C bonded to H, O and 2 C; its own record has a doubt; its sort is unchecked against measurements. Its energy was slow to settle, probably as electrons drifted into a level that the hole pulls down, so every functional's value may include some or all of that transfer.", "HSE06": -0.03, "PBEsol": -0.19}, {"member": "Si₀.₅Ge₀.₅(100), with OH on each dimer's Si and H on its Ge, on alternate sides of the row", "note": "1s of C in C5H13AlO, bonded to H, O and 2 C; counted from free AlMe2(OiPr)'s C bonded to H, O and 2 C; its own record has a doubt; its sort is unchecked against measurements. Its energy was slow to settle, probably as electrons drifted into a level that the hole pulls down, so every functional's value may include some or all of that transfer.", "HSE06": -0.81, "PBEsol": -0.99}]}, {"quantity": "shift from free AlMe2(OiPr)'s C bonded to 3 H and C, in eV", "methods_and_checks": ["Plane-wave PAW DFT in VASP 6.6.1, as the difference of total energies with and without a core hole, corrected on a surface for the hole's periodic images. Each functional takes the same structure, which r²SCAN+rVV10 in our DFT code relaxed, mostly from a learned potential's proposal. Each element's binding energies are tied to one measured line, so the functionals' agreement on their size shows little, and it's their changes between members that test them. The runs have a frozen core, and on our test molecules r²SCAN's 2p shifts of Al, Si, P and S were on average 6 to 7% larger than all-electron PySCF's, by up to 0.6 eV, and some metals' were off by as large a share or more. A small shift whose initial- and final-state parts nearly cancel can be off by a larger one. A member with unlike atoms of an element gives the sort that its note names. Unless the quantity names an element, that atom can be of another element from one member to the next, as the one that binds comes first. Outside metals each face has its own zero, its vacuum level, so a change of binding energy between faces includes that of their potentials, and spectra wouldn't show it as it stands. Members can differ in their site and coverage, and their own records have the known errors."], "members": [{"member": "bare Si₀.₅Ge₀.₅(100), with buckled dimers (p(2×2))", "note": "1s of C in C4H10AlO, bonded to 3 H and C; counted from free AlMe2(OiPr)'s C bonded to 3 H and C; its sort is unchecked against measurements", "HSE06": 0.03}, {"member": "Si₀.₅Ge₀.₅(100)-(2×1), with one Cl on each dimer atom", "note": "1s of C in C4H10AlO, bonded to 3 H and C; counted from free AlMe2(OiPr)'s C bonded to 3 H and C; its sort is unchecked against measurements", "r²SCAN": -0.79, "HSE06": -0.78, "PBEsol": -0.82}, {"member": "Si₀.₅Ge₀.₅(100)-(2×1), with one H on each dimer atom", "note": "1s of C in C5H13AlO, bonded to 3 H and C; counted from free AlMe2(OiPr)'s C bonded to 3 H and C; its sort is unchecked against measurements", "r²SCAN": -0.36, "HSE06": -0.38, "PBEsol": -0.46}, {"member": "Si₀.₅Ge₀.₅(100), with OH on each dimer's Si and H on its Ge, on alternate sides of the row", "note": "1s of C in C5H13AlO, bonded to 3 H and C; counted from free AlMe2(OiPr)'s C bonded to 3 H and C; its sort is unchecked against measurements", "r²SCAN": -1.33, "HSE06": -1.32, "PBEsol": -1.43}]}, {"quantity": "shift from the substrate's own line, of a surface atom that the species has changed, in eV", "methods_and_checks": ["Plane-wave PAW DFT in VASP 6.6.1, as the difference of total energies with and without a core hole, corrected on a surface for the hole's periodic images. Each functional takes the same structure, which r²SCAN+rVV10 in our DFT code relaxed, mostly from a learned potential's proposal. Each element's binding energies are tied to one measured line, so the functionals' agreement on their size shows little, and it's their changes between members that test them. The runs have a frozen core, and on our test molecules r²SCAN's 2p shifts of Al, Si, P and S were on average 6 to 7% larger than all-electron PySCF's, by up to 0.6 eV, and some metals' were off by as large a share or more. A small shift whose initial- and final-state parts nearly cancel can be off by a larger one. A member with unlike atoms of an element gives the sort that its note names. Unless the quantity names an element, that atom can be of another element from one member to the next, as the one that binds comes first. Outside metals each face has its own zero, its vacuum level, so a change of binding energy between faces includes that of their potentials, and spectra wouldn't show it as it stands. Members can differ in their site and coverage, and their own records have the known errors."], "members": [{"member": "bare Si₀.₅Ge₀.₅(100), with buckled dimers (p(2×2))", "note": "2p3/2 of surface Si bonded to Si and 2 Ge, and to O of the species; its sort is unchecked against measurements", "r²SCAN": 0.9, "HSE06": 0.93, "PBEsol": 0.82}, {"member": "Si₀.₅Ge₀.₅(100)-(2×1), with one Cl on each dimer atom", "note": "3d5/2 of surface Ge bonded to 3 Si, and to C of the species; its sort is unchecked against measurements", "HSE06": 0.08}, {"member": "Si₀.₅Ge₀.₅(100)-(2×1), with one H on each dimer atom", "note": "2p3/2 of surface Si bonded to H, Si and Ge, and to O of the species; its sort is unchecked against measurements", "r²SCAN": 1.34, "HSE06": 1.36, "PBEsol": 1.17}, {"member": "Si₀.₅Ge₀.₅(100), with OH on each dimer's Si and H on its Ge, on alternate sides of the row", "note": "2p3/2 of surface Si bonded to Si and 2 Ge, and to O of the species; its sort is unchecked against measurements", "r²SCAN": 1.17, "HSE06": 1.19, "PBEsol": 1.06}]}]}